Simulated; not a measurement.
{"formula": "NiFeF4", "space_group": "Pnc2", "property": "Bader charges", "method": {"name": "r²SCAN+U (U = 2.4 eV on Ni and 2.5 eV on Fe), with Bader's analysis of the density", "program": "our DFT code", "known_error": "In our tests on over 100 crystals, our DFT code's and VASP's mean charges of an element differed by 0.01 e in the median, and by about 0.3 e at most, in perchlorates, where our DFT code's match a calculation with all the electrons."}, "notes": ["A Bader charge is not an oxidation state: in a salt it's usually smaller, and in an alloy it also counts how the atoms share the space.", "Our own script averages the atoms' charges, and gives any maximum of the density on a bond between two like atoms of a non-metal or metalloid to those atoms.", "The remaining notes are on the crystal's structure and ground state.", "In our tests on five chlorides and bromides, the gap in r²SCAN with a U was up to 1.5 eV too narrow. We have tested no fluoride, whose gap may be several eV too narrow.", "r²SCAN+U can choose the wrong magnetic order, or give one to a crystal that really has none."], "values": {"mean_charges_e": {"Ni": 1.51, "Fe": 1.61, "F": -0.78}, "mean_basin_volumes_Å3": {"Ni": 8.8, "Fe": 9.6, "F": 12.8}}, "structure": {"cell": {"a": 5.28, "b": 4.678, "c": 5.623}, "sites": [["Ni", "2a", 0, 0, 0], ["Fe", "2b", 0.5, 0, 0.3046], ["F", "4c", 0.1608, 0.2384, 0.2615], ["F", "4c", 0.3244, 0.7233, 0.5277]], "relaxed_in": "r²SCAN+U (U = 2.4 eV on Ni and 2.5 eV on Fe)", "starting_structure": "a calculated one from the Alexandria database"}, "ground_state": {"method": "r²SCAN+U", "program": "our DFT code", "energy_above_hull_meV_per_atom": 19, "magnetic_order": "antiferromagnetic"}, "notes_on_the_results": {"notes": ["The remaining notes are on the crystal's structure and ground state.", "Another structure of this formula, one built by analogy with a form of NaMnF₄, in space group P2_1/c, lies 18 meV per atom below the crystal."]}, "run_times": {"this_property": ["Our DFT code, r²SCAN+U single point with Bader charges (12 atoms, 256 k-points, spin-polarised): 27 s on 16 vCPUs (AMD EPYC)."]}}